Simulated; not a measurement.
{"formula": "Ca2Pd4SnSb3", "space_group": "P-4m2", "property": "Mössbauer parameters", "of": {"nucleus": "119Sn"}, "method": {"name": "r²SCAN", "program": "dft", "known_error": "In our tests its isomer shifts missed 27 measured ones by 0.12 mm/s on average, and its splittings were typically a quarter off, and too large for tin(II)."}, "notes": ["The parameters are for atoms at rest. Velocities are for the γ ray of 23.87 keV. The splitting has the sign of eQVzz, for the excited level's tabulated quadrupole moment Q of −132 mb (Stone, IAEA, INDC(NDS)-0833, 2021).", "The isomer shift is against CaSnO₃ or SnO₂, from the density at the nucleus by a straight line that is fitted to the measured shifts of 27 sites. How well it ranks similar crystals hasn't been tested.", "Spin–orbit coupling is left out, which can move the gradients at and beside Sn and Sb. In our tests it moved some heavy elements' by next to nothing, and Bi's in Bi₂Se₃ by over half."], "structure": {"cell": {"a": 4.5, "c": 11.063}, "sites": [["Ca", "2g", 0, 0.5, 0.2348], ["Pd", "1a", 0, 0, 0], ["Pd", "1b", 0.5, 0.5, 0], ["Pd", "2g", 0, 0.5, 0.6349], ["Sn", "1c", 0.5, 0.5, 0.5], ["Sb", "1d", 0, 0, 0.5], ["Sb", "2g", 0, 0.5, 0.8693]], "relaxed_in": "r²SCAN", "starting_structure": "a calculated one from the Alexandria database"}, "values": {"sites": {"Sn": {"isomer_shift_mm_per_s": 2.03, "quadrupole_splitting_mm_per_s": 1.23, "Vzz_1e21_V_per_m2": -14.8, "asymmetry": 0, "Vzz_axis": "along c"}}}, "ground_state": {"method": "r²SCAN", "program": "dft", "energy_above_hull_meV_per_atom": 44, "magnetic_order": "none"}, "notes_on_the_results": {"notes": ["By Löwdin's projections, Sn's valence shell holds 1.49 s and 2.77 p electrons, of which the p orbital along the axis of Vzz holds 1.12 electrons, and the two across it 0.82 each on average. These counts move charge from anions to cations, so they compare only between sites with like neighbours, and to about 0.03 electron. In our tests such counts followed large changes of a gradient, but not always those of about 10%. In a few test crystals an s electron was worth about +3.6 mm/s of shift, and a p electron −0.4."]}, "run_times": {"this_property": ["r²SCAN single point with electric field gradients (10 atoms, 1,690 k-points): 31 s on 16 vCPUs (AMD EPYC).", "r²SCAN single point with electric field gradients (10 atoms, 784 k-points): 65 s on 4 vCPUs (AMD EPYC).", "r²SCAN single point (10 atoms, 384 k-points): 50 s on 4 vCPUs (AMD EPYC).", "Together these used 16 vCPU-minutes."]}}